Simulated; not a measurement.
{"formula": "VCoGe", "space_group": "F-43m", "property": "Raman spectrum", "method": {"name": "harmonic modes at Γ, from force constants, Born charges and Raman tensors by perturbation theory in r²SCAN, with Placzek's formula for a powder's areas at 532 nm and 300 K, off resonance", "program": "The DFT code, with our own scripts for the modes, their symmetries and their areas", "known_error": "In our tests on 40 insulators, half of 110 measured Raman lines were met within 1.4%, and nine in ten within 7%; the line of largest area was the one that is measured strongest in 8 of 10 crystals (whose spectra we took from memory), and no efficiency was set against a measured one."}, "notes": ["Strongest means of largest area. Widths aren't calculated, and a narrow line may stand taller.", "Only a few kinds of bond are examined in naming a mode's motion, so it may also stretch others.", "Stability away from Γ wasn't calculated.", "The remaining notes are on the crystal's structure and ground state.", "In an intermetallic compound, boride, carbide or silicide of a transition metal, the gap in r²SCAN can be too wide as well as too narrow."], "caution": "Some of these results are doubtful; see the notes after them.", "structure": {"cell": {"a": 5.469}, "sites": [["V", "4a", 0, 0, 0], ["Co", "4c", 0.25, 0.25, 0.25], ["Ge", "4b", 0.5, 0.5, 0.5]], "relaxed_in": "r²SCAN", "starting_structure": "a calculated one from the Open Quantum Materials Database"}, "values": {"lines_allowed_by_symmetry": 2, "strongest_line_cm-1": 257, "strongest_line_percent_of_area": 76, "strongest_line_efficiency_1e-9_per_cm_per_sr": 16000, "total_efficiency_1e-9_per_cm_per_sr": 21000, "lines": [{"frequency_cm-1": 257, "symmetry": "T2", "area_percent_of_strongest": 100, "kinetic_energy_and_motion": "V 50%, Ge 49%"}, {"frequency_cm-1": 300, "symmetry": "T2", "area_percent_of_strongest": 32, "kinetic_energy_and_motion": "Co 66%, V 22%; stretches Co–Ge"}], "optical_modes_by_where_symmetry_allows_them": {"Raman and infrared": "2T2"}, "mean_electronic_permittivity": 24.94}, "ground_state": {"method": "r²SCAN", "program": "dft", "energy_above_hull_meV_per_atom": 0, "magnetic_order": "none"}, "notes_on_the_results": {"notes": ["With a least direct gap of only 1.62 eV in r²SCAN, the Raman strengths are rough, and in our test a gap of 1.2 eV gave ZnO the wrong strongest line. They grow fast as a gap narrows, so any error in the gap shows in them, and a laser of 2.33 eV that is near the real gap, or above it, gives other strengths, by resonance.", "Polar modes are given at their transverse frequencies, with only the Raman area that is scattered within about 15 cm⁻¹ of those. Their longitudinal and oblique waves scatter at other frequencies, up to 378 cm⁻¹, and are left out of the lines, the total and the shares."]}, "run_times": {"this_property": ["r²SCAN DFPT Γ-point phonons, permittivity and Born charges with their ground state (3 atoms, 7×7×7 k-mesh, further k-points of its own for the field's response): 19 s on 4 vCPUs (Intel Xeon).", "r²SCAN DFPT Raman tensors and χ⁽²⁾ with their ground state (3 atoms, 6×6×6 k-mesh, 11×11×11 k-mesh for the density and further k-points of its own for the field's response): 20 s on 16 vCPUs (AMD EPYC).", "Together these used 6.6 vCPU-minutes."]}}